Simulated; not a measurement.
{"what": "The passage of one Al atom through monolayer 1H-MoS₂ with one S vacancy in the upper face, at 4% biaxial tension.", "series": ["Metals through monolayer 1H-MoS₂ with one S vacancy in the upper face, at 4% biaxial tension (the metal changes)", "Al through monolayer 1H-MoS₂ with one S vacancy in the upper face, under biaxial tension (the strain changes)"], "method": "Plane-wave PAW DFT in our DFT code, with a smooth cutoff about 450 eV, Gaussian smearing of 0.01 eV, a dipole correction and a search for lower electronic states at each minimum and top. Structures, and every value that names no other method, are from r²SCAN+rVV10 on Γ alone, at its own lattice constant. The values of HSE06+rVV10, rev-vdW-DF2, RPBE are single points at those structures, and not their own minima or saddles. HSE06's rVV10 has our DFT code's own fitted damping. RPBE has no dispersion. Each value under energies includes the change that r²SCAN+rVV10 gave on a Γ-centred 3×3 k-mesh. The periodic cell is neutral, with one guest, and the sheet free-standing, with no substrate, metal film or field. Energies are static, with no zero-point or thermal terms, and with collinear spin and no spin–orbit coupling.", "search": "The learned potential PET-MAD-S 1.6 proposed the structures: it dropped the atom on up to ten spots of each face (or of one, where they're alike) and put it at 16 random places in the sheet, all within 2.5 Å of the defect's middle, and relaxed 12 ways through, of which 3 had their minima relaxed in DFT. The minima and tops given here were then relaxed in r²SCAN+rVV10, with every atom free and the cell fixed, the tops by a climbing elastic band. The atom was also dropped into the widest channel in r²SCAN+rVV10 itself. The path is the lowest over all those hops, which may be joined through copies by symmetry. Hops that looked far lower than the highest weren't climbed. No path was tried on which the atom stays behind in place of one of the sheet's, so a lower route may exist.", "lab_check": "The barriers are unchecked, as we found no measured one for a metal's passage through a known opening. Against related measurements, mostly on supported sheets or bulk crystals, r²SCAN+rVV10 missed two of our marks. Taking a top under the free atom's energy plus 0.3 eV as passable, it gave 4 of 5 reported outcomes (3 of them inferred with DFT's help), but not the only one that was blocked, Au at bilayer silica. For K on graphene it gave a binding 46% (0.46 eV) stronger, and a height just over 7% lower, than those on graphite, against marks of 25% and 7%. It met our marks on 6 bond lengths in graphene's holes (1.2% off on average; 4 are EXAFS fits of N-doped carbon powders) and on adatoms' sites and magnetism (5 of 6 right, but not Co's site).", "known_errors": "The search can miss a lower path or minimum. A second one, with other random starts and twice the effort, moved 5 of 58 random cases' barriers by over 0.1 eV: one down by 0.4 eV (53%), and four up by 8 to 14%. Another learned potential led DFT to a barrier over 0.1 eV lower in 2 of 27 (by 4 to 5%), and to such a deeper minimum in 1 of 28 (by 7% of its binding). Cells about twice as large moved 10 barriers by 0.05 eV on average (1.5% of their mean, but 45% of the smallest), and their binding energies by up to 7%, though the cases that depend most on the k-mesh weren't among them. In 4 cases VASP, on the same structures, differed by up to 0.02 eV in the barrier (at most 8%) and up to 0.13 eV in the binding energy (29% of that one).", "definitions": "A minimum counts if the guest has pulled none of the sheet's atoms from its place and lies within 3.3 Å of the defect's axis, or else only where no other was found. A landing is the lowest such one that an atom dropped from that side relaxed into, which can lie within the sheet, or at which the proposed paths stopped at over 2.1 Å from the middle on that side, if the way from there has the same top. A barrier is the path's top over that landing, so it leaves out the energy to get away again afterwards. The binding energy is the free atom's and the empty sheet's, less that of the deepest minimum that counts, which needn't lie on the path. A height is over the sheet's middle plane, as that lies about the atom. The solid metal is fcc Al.", "empty_sheet": {"cell": "Mo27S53", "unstrained_lattice_constant_A": 3.172, "faces_are_alike": false, "widest_straight_channel_radius_to_the_nuclei_A": 1.86, "cell_moment_muB": {"r²SCAN+rVV10": 0.0, "HSE06+rVV10": 0.0, "rev-vdW-DF2": 0.0, "RPBE": 0.0}, "highest_filled_and_lowest_empty_level_from_the_upper_vacuum_eV": {"r²SCAN+rVV10": [-5.86, -5.12], "HSE06+rVV10": [-6.14, -5.01]}, "about": "This is the lowest form that was found from starts near the plain cut. One whose atoms have hopped to other sites could be lower.", "largest_move_as_the_opening_relaxed_A": 0.09}, "free_atom_moment_muB": {"r²SCAN+rVV10": 1.0, "HSE06+rVV10": 1.0, "rev-vdW-DF2": 1.0, "RPBE": 1.0}, "energies": {"barrier_from_above_eV": {"r²SCAN+rVV10": 2.45, "HSE06+rVV10": 2.22, "rev-vdW-DF2": 2.68, "RPBE": 2.59}, "barrier_from_below_eV": {"r²SCAN+rVV10": 1.63, "HSE06+rVV10": 1.36, "rev-vdW-DF2": 1.89, "RPBE": 1.95}, "binding_energy_eV": {"r²SCAN+rVV10": 3.61, "HSE06+rVV10": 4.04, "rev-vdW-DF2": 3.29, "RPBE": 2.7}, "top_over_the_free_atom_eV": {"r²SCAN+rVV10": -1.16, "HSE06+rVV10": -1.81, "rev-vdW-DF2": -0.6, "RPBE": -0.11}, "deepest_minimum_over_the_solid_metal_eV": {"r²SCAN+rVV10": 0.13}, "top_over_the_solid_metal_eV": {"r²SCAN+rVV10": 2.57}, "deepest_minimum_over_an_adatom_on_the_perfect_sheet_eV": {"r²SCAN+rVV10": -1.42, "HSE06+rVV10": -1.66, "rev-vdW-DF2": -1.21, "RPBE": -1.12}, "top_over_an_adatom_on_the_perfect_sheet_eV": {"r²SCAN+rVV10": 1.03, "HSE06+rVV10": 0.56, "rev-vdW-DF2": 1.48, "RPBE": 1.48}}, "agreement": {"barrier_from_above": "The 4 functionals span 0.46 eV (19% of r²SCAN+rVV10's value), and agree on the sign.", "binding_energy": "The 4 functionals span 1.34 eV (37% of r²SCAN+rVV10's value), and agree on the sign.", "top_over_the_free_atom": "The 4 functionals span 1.70 eV (147% of r²SCAN+rVV10's value), and agree on the sign."}, "rates": {"about": "log₁₀ of the passages a second of an atom at the upper landing, by Arrhenius's law with an assumed, and not calculated, attempt frequency of 10¹³ per second. It leaves out getting away on the far side, and the atom's leaving by easier ways.", "at_100_C": {"r²SCAN+rVV10": -20.1, "HSE06+rVV10": -17.0, "rev-vdW-DF2": -23.2, "RPBE": -22.0, "spread_in_decades": 6.2}, "at_400_C": {"r²SCAN+rVV10": -5.3, "HSE06+rVV10": -3.6, "rev-vdW-DF2": -7.1, "RPBE": -6.4, "spread_in_decades": 3.4}}, "landing_from_above": {"height_A": 1.35, "nearest_neighbours_A": {"Mo": [2.51, 2.51, 2.65]}, "guest_hirshfeld_moment_muB": 0.09, "guest_bader_charge_e": 1.28, "largest_move_of_a_sheet_atom_A": 0.21, "cell_moment_muB": {"r²SCAN+rVV10": 1.0, "HSE06+rVV10": 1.0, "rev-vdW-DF2": 1.0, "RPBE": 1.0}, "highest_filled_and_lowest_empty_level_from_the_upper_vacuum_eV": {"r²SCAN+rVV10": [-5.7, -5.45], "HSE06+rVV10": [-6.0, -5.35]}}, "landing_from_below": {"height_A": -3.19, "nearest_neighbours_A": {"S": [2.54, 2.59, 2.61], "Mo": [3.16]}, "guest_hirshfeld_moment_muB": 0.01, "guest_bader_charge_e": 1.01, "largest_move_of_a_sheet_atom_A": 0.12, "cell_moment_muB": {"r²SCAN+rVV10": 1.0, "HSE06+rVV10": 1.0, "rev-vdW-DF2": 1.0, "RPBE": 1.0}, "highest_filled_and_lowest_empty_level_from_the_upper_vacuum_eV": {"r²SCAN+rVV10": [-5.7, -5.06], "HSE06+rVV10": [-6.09, -4.97]}}, "top_of_the_path": {"height_A": -0.84, "nearest_neighbours_A": {"S": [2.12, 2.28, 2.4, 2.45], "Mo": [2.51, 2.95]}, "guest_hirshfeld_moment_muB": 0.04, "guest_bader_charge_e": 2.27, "sheet_bonds_opened": ["Mo–S from 2.41 to 3.27 Å", "Mo–S from 2.42 to 4.62 Å"], "sheet_bonds_made": ["Mo–S from 4.05 to 2.48 Å", "Mo–S from 4.09 to 2.74 Å"], "largest_move_of_a_sheet_atom_A": 1.54, "cell_moment_muB": {"r²SCAN+rVV10": 1.0, "HSE06+rVV10": 1.0, "rev-vdW-DF2": 1.0, "RPBE": 1.0}, "highest_filled_and_lowest_empty_level_from_the_upper_vacuum_eV": {"r²SCAN+rVV10": [-5.66, -5.27], "HSE06+rVV10": [-5.95, -5.14]}, "energy_of_bending_the_sheet_alone_eV": 4.47}, "path": {"about": "From above to below, in r²SCAN+rVV10, without the finer mesh. Energies count from the landing from above, and the images' include the smearing's entropy.", "steps": [{"minimum_eV": 0.0, "height_A": 1.35, "nearest_neighbours_A": {"Mo": [2.51, 2.51, 2.65]}}, {"hop": "climbed", "top_eV": 2.23, "images_height_A": [1.35, 1.51, 1.69, 1.66, 1.42, 1.31, 0.98, 0.51, 0.03], "images_eV": [0.0, 0.17, 0.64, 1.34, 1.83, 2.23, 2.17, 2.12, 2.03], "images_cell_moment_muB": [1.0, 1.0, 1.0, 1.0, 1.0, 1.0, 1.0, 1.0, 1.0]}, {"minimum_eV": 2.03, "height_A": 0.03, "nearest_neighbours_A": {"S": [2.23, 2.23], "Mo": [2.46, 2.65]}}, {"hop": "climbed", "top_eV": 2.42, "images_height_A": [0.03, 0.01, -0.41, -0.84, -1.14], "images_eV": [2.03, 1.94, 2.12, 2.42, 1.71], "images_cell_moment_muB": [1.0, 1.0, 1.0, 1.0, 1.0], "its_dips_relaxed": [{"minimum_eV": 1.93, "height_A": -0.01, "nearest_neighbours_A": {"S": [2.24, 2.25], "Mo": [2.46, 2.67, 2.94]}}]}, {"minimum_eV": 1.71, "height_A": -1.14, "nearest_neighbours_A": {"S": [2.1, 2.28, 2.3, 2.34], "Mo": [2.52]}}, {"hop": "climbed", "top_eV": 2.09, "images_height_A": [-1.14, -1.32, -1.68, -2.12, -2.77, -3.19], "images_eV": [1.71, 1.88, 2.09, 1.98, 1.48, 0.8], "images_cell_moment_muB": [1.0, 1.0, 1.0, 1.0, 1.0, 1.0]}, {"minimum_eV": 0.8, "height_A": -3.19, "nearest_neighbours_A": {"S": [2.54, 2.59, 2.61], "Mo": [3.16]}}], "crosses_this_far_from_the_axis_A": 2.7, "higher_paths_tops_eV": [2.68, 2.91]}, "structures": {"about": "Cartesian positions in Å, from r²SCAN+rVV10, of the guest and of 24 of the sheet's atoms about its way.", "cell": [[14.847, 8.572, 0.0], [-14.847, 8.572, 0.0], [0.0, 0.0, 17.0]], "empty": ["Mo 3.27 -1.89 -0.02", "Mo 1.63 0.94 -0.04", "S 3.23 0.00 1.50", "S 3.29 0.02 -1.54", "Mo -1.63 0.94 -0.04", "S 0.00 0.00 -1.51", "S -1.61 2.80 1.50", "S -1.66 2.84 -1.54", "Mo 0.00 3.77 -0.02", "S 1.61 2.80 1.50", "S 1.66 2.84 -1.54", "Mo -1.64 -4.75 0.00", "S 0.00 -5.71 1.53", "S 0.00 -5.72 -1.51", "Mo -3.27 -1.89 -0.02", "S -1.62 -2.80 1.50", "S -1.62 -2.86 -1.54", "Mo 1.64 -4.75 0.00", "Mo 0.00 -1.89 -0.04", "S 1.62 -2.80 1.50", "S 1.62 -2.86 -1.54", "S -4.92 -2.84 1.51", "S -3.23 0.00 1.50", "S -3.29 0.02 -1.54"], "landing_from_above": ["Al -0.13 -0.08 1.46", "Mo 3.30 -1.93 0.00", "Mo 1.77 1.02 -0.01", "S 3.32 -0.01 1.52", "S 3.34 -0.01 -1.53", "Mo -1.79 1.08 -0.03", "S -0.01 0.00 -1.33", "S -1.69 2.92 1.53", "S -1.67 2.94 -1.56", "Mo -0.02 3.83 0.00", "S 1.65 2.88 1.52", "S 1.66 2.90 -1.53", "Mo -1.67 -4.79 0.00", "S 0.01 -5.74 1.50", "S 0.00 -5.73 -1.52", "Mo -3.29 -1.90 0.02", "S -1.64 -2.90 1.53", "S -1.68 -2.90 -1.53", "Mo 1.68 -4.80 -0.01", "Mo 0.04 -2.10 -0.03", "S 1.68 -2.92 1.53", "S 1.71 -2.92 -1.56", "S -4.95 -2.86 1.53", "S -3.33 0.03 1.53", "S -3.35 0.00 -1.53"], "landing_from_below": ["Al -0.02 -1.81 -3.23", "Mo 3.30 -1.89 -0.02", "Mo 1.71 0.97 -0.06", "S 3.27 0.00 1.50", "S 3.34 0.01 -1.56", "Mo -1.73 1.01 -0.09", "S -0.01 0.01 -1.45", "S -1.63 2.83 1.50", "S -1.67 2.90 -1.56", "Mo 0.00 3.79 -0.01", "S 1.63 2.81 1.50", "S 1.67 2.88 -1.55", "Mo -1.64 -4.78 -0.01", "S 0.00 -5.71 1.51", "S 0.00 -5.74 -1.52", "Mo -3.31 -1.89 -0.01", "S -1.62 -2.82 1.47", "S -1.69 -2.88 -1.57", "Mo 1.65 -4.78 -0.01", "Mo 0.04 -1.97 -0.07", "S 1.65 -2.83 1.49", "S 1.69 -2.89 -1.58", "S -4.94 -2.85 1.52", "S -3.27 0.02 1.49", "S -3.36 0.00 -1.56"], "top_of_the_path": ["Al -0.53 -2.28 -0.96", "Mo 3.61 -2.13 0.13", "Mo 1.63 1.32 -0.01", "S 3.08 -0.02 1.64", "S 3.20 -0.10 -1.32", "Mo -1.76 1.08 -0.08", "S -0.01 0.09 -1.36", "S -1.66 2.88 1.50", "S -1.71 2.94 -1.57", "Mo -0.04 3.89 -0.03", "S 1.58 3.04 1.57", "S 1.63 3.06 -1.61", "Mo -1.73 -4.85 -0.17", "S -0.08 -5.72 1.46", "S 0.04 -5.77 -1.56", "Mo -3.43 -1.89 -0.22", "S -1.49 -2.71 1.06", "S -2.13 -3.12 -2.06", "Mo 1.70 -4.91 0.05", "Mo 1.29 -1.15 0.34", "S 1.92 -3.05 1.70", "S 1.75 -2.91 -1.37", "S -4.94 -2.85 1.43", "S -3.29 -0.03 1.40", "S -3.37 0.08 -1.63"]}, "run_times": ["relaxation with r²SCAN+rVV10 in our DFT code (3 atoms): 6 s on 8 vCPUs (AMD EPYC).", "starting structures, relaxed by the learned potential PET-MAD-S 1.6 (80 atoms): 50 s on 4 vCPUs (AMD EPYC).", "r²SCAN+rVV10 relaxations in our DFT code, with searches for lower electronic states, 26 runs (80 to 81 atoms): 116 to 433 s each on 16 vCPUs (AMD EPYC, Intel Xeon).", "a search for resting places and paths, by the learned potential PET-MAD-S 1.6 (81 atoms): 1,006 s on 8 vCPUs (AMD EPYC).", "r²SCAN+rVV10 climbing elastic band in our DFT code, with a search for lower electronic states at its top, 5 runs (81 atoms): 1,239 to 3,214 s each on 16 vCPUs (AMD EPYC).", "single points in our DFT code, with searches for lower electronic states, by r²SCAN+rVV10, rev-vdW-DF2, RPBE, 5 runs (1 to 81 atoms): 148 to 694 s each on 16 vCPUs (AMD EPYC).", "HSE06+rVV10 single point in our DFT code, started from r²SCAN+rVV10's, with searches for lower electronic states, 5 runs (1 to 81 atoms): 21 to 89 s each on one H200.", "single points in our DFT code, with searches for lower electronic states, by r²SCAN+rVV10 (80 atoms): 222 s on 16 vCPUs (AMD EPYC).", "r²SCAN+rVV10 relaxation of the solid metal in our DFT code (1 atoms): 6 s on 8 vCPUs (AMD EPYC)."]}